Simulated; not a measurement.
{"material": "amorphous Zr₇₃Si₂₇ oxide", "nominal_atomic_percent": {"O": 66.67, "Si": 9.0, "Zr": 24.33}, "how_its_cells_were_made": "The learned potential PET-MAD-S 1.6 cooled 6 melts of about 100 atoms (starting temperature 3800 to 4100 K) at 83 to 91 K/ps, with its pressure corrected to DFT's, to 45% of their starting temperature, and then to 300 K in a few ps. VASP, in r²SCAN+rVV10 without spin, then relaxed each glass's atoms and volume at 0 K. Springs kept the hot anions from pairing. So fast a quench leaves more disorder than a real glass has, and the composition may really crystallise or unmix.", "cell": "Number 3 of 6. One cell's values scatter about the glass's.", "atoms_in_the_cell": {"O": 66, "Si": 9, "Zr": 24}, "structure": {"method": "A learned potential's quench, last relaxed in r²SCAN+rVV10 by our DFT code.", "cubic_cell_side_angstrom": 10.915, "positions_angstrom": {"O": [[9.57, 2.08, 0.99], [5.12, 2.5, 8.72], [9.28, 0.11, 2.6], [4.82, 0.35, 2.95], [8.03, 5.62, 5.1], [1.68, 3.83, 8.58], [5.6, 8.52, 8.81], [9.92, 6.44, 3.68], [6.69, 9.24, 3.15], [9.34, 5.86, 0.91], [0.03, 7.64, 5.92], [4.23, 5.07, 7.24], [1.03, 9.79, 2.59], [4.58, 0.95, 10.84], [7.27, 6.55, 2.33], [2.49, 5.9, 0.98], [6.17, 6.33, 7.96], [8.2, 2.91, 4.63], [9.47, 10.25, 10.88], [3.35, 8.07, 10.15], [2.17, 0.77, 4.18], [6.0, 7.15, 4.55], [5.86, 8.52, 0.95], [0.48, 4.2, 0.43], [2.72, 3.52, 5.34], [0.14, 7.43, 8.36], [9.07, 9.42, 8.07], [1.07, 7.32, 2.57], [6.74, 10.27, 10.31], [6.83, 3.91, 7.03], [8.47, 7.86, 10.31], [6.81, 0.32, 6.98], [5.07, 4.63, 4.6], [6.91, 0.81, 1.64], [1.1, 9.89, 10.89], [4.9, 9.97, 4.99], [9.04, 4.01, 2.6], [3.5, 8.05, 2.8], [3.36, 9.91, 1.24], [2.65, 1.52, 9.12], [3.74, 2.82, 3.2], [8.81, 6.59, 7.46], [5.09, 2.15, 5.46], [10.85, 2.45, 4.91], [4.47, 10.8, 8.59], [5.11, 5.66, 1.44], [0.02, 5.18, 6.51], [6.59, 3.2, 2.13], [7.05, 4.54, 10.33], [7.19, 0.58, 4.41], [10.63, 10.71, 5.74], [0.28, 1.96, 9.98], [3.71, 8.57, 7.06], [9.09, 8.36, 1.94], [0.08, 7.62, 0.17], [9.1, 8.96, 4.67], [1.03, 1.89, 1.66], [4.28, 5.43, 9.88], [7.07, 8.71, 6.58], [3.96, 3.48, 0.64], [1.08, 9.91, 8.18], [9.04, 1.42, 6.66], [2.29, 6.64, 7.5], [0.69, 1.8, 7.33], [0.69, 4.38, 3.43], [1.91, 8.97, 4.89]], "Si": [[5.99, 10.53, 3.87], [4.24, 3.27, 4.7], [4.21, 1.32, 9.29], [3.84, 5.09, 0.54], [9.43, 7.44, 0.63], [1.3, 2.27, 8.75], [10.6, 1.37, 6.14], [0.07, 2.69, 0.51], [10.38, 6.62, 7.11]], "Zr": [[5.03, 2.02, 1.64], [1.66, 8.58, 6.9], [4.1, 7.02, 8.49], [7.46, 4.86, 1.34], [1.65, 2.52, 3.62], [7.03, 2.12, 6.08], [10.82, 0.04, 1.29], [7.66, 9.91, 1.05], [8.63, 10.22, 6.29], [0.35, 5.58, 1.88], [9.65, 4.44, 4.49], [4.82, 9.67, 10.55], [5.82, 4.34, 8.81], [5.31, 7.37, 2.54], [10.69, 9.17, 9.48], [2.12, 8.29, 0.97], [3.05, 10.05, 3.43], [8.29, 1.89, 2.72], [5.36, 9.78, 7.03], [6.15, 5.63, 5.92], [0.13, 8.45, 3.96], [7.62, 7.9, 8.44], [8.04, 7.41, 3.97], [2.17, 4.74, 6.95]]}}, "density": {"method": "The volume that VASP's r²SCAN+rVV10 gave after the learned potential's quench.", "known_error": "It was 4% from the measured density (root mean square) in 45 oxide glasses and dense films.", "g_per_cm3": 4.47}, "thermal_conductivity": {"method": "Calculated by the harmonic theory of Allen and Feldman, in r²SCAN+rVV10 without spin, by our plane-wave PAW DFT code. That relaxed the cell's atoms again at its volume, to 0.003 eV/Å, and found its force constants by perturbation theory, at 500 eV and Γ. They were interpolated to 4×4×4 wavevectors, with the long-ranged forces of the Born charges. A mode's diffusivity sums its couplings to the others by the heat flux, and we gave that sum's delta function a Gaussian's standard deviation of 1.2 meV, which is four spacings of the lower half of the modes. The modes have Bose–Einstein statistics, and the structure is frozen at every temperature. Anharmonicity, the long free paths of sound waves, any electrons' heat and a film's interfaces are left out.", "known_error": "It usually reads low, and it failed its check on films. For about 55 bulk oxide glasses at room temperature, it gave a median 0.8 of the measured value, and 0.65 to 1.1 for eight in ten. About a quarter of those were measured as diffusivities, which we multiplied by our own heat capacities. For 19 oxide and nitride films the median was 0.8 too, but that range was 0.5 to 1.6, and it predicted the changes between one laboratory's films no better than assuming none. In–Zn and In–Ga–Zn oxides read 0.45 to 0.75, and no oxide of Hf or Zr could be checked. Other temperatures are nearly unchecked, and the cold values can be much lower still, as Si₃N₄'s was at 100 K.", "at_300_k_w_per_m_k": 0.873, "along_x_y_and_z_at_300_k_w_per_m_k": [0.889, 0.843, 0.887], "by_temperature_w_per_m_k": {"100 K": 0.433, "150 K": 0.604, "200 K": 0.725, "250 K": 0.811, "300 K": 0.873, "400 K": 0.951, "500 K": 0.996, "600 K": 1.02}}, "dielectric_response": {"method": "Perturbation theory in r²SCAN+rVV10 by our DFT code, on a shifted 2×2×2 mesh, with the ions' part from the harmonic modes at Γ. One soft mode can dominate that part in a cell.", "known_error": "These weren't themselves checked against measurements. In 356 oxide cells both constants were a median 2% above those of a method in VASP, whose static constant erred by about 25% against measured oxides. That one was 1.6 to 1.8 times too high for five of nine films with much La or Zr, and only 0.4 to 0.6 of the four highest measured constants, those of Nb₂O₅, SrTa₂O₆, LaLuO₃ and a bismuth borate.", "electronic_dielectric_constant": 3.86, "static_dielectric_constant": 15.5, "mean_born_charges_e": {"O": -2.29, "Si": 3.55, "Zr": 4.96}}, "run_times": ["r²SCAN+rVV10 relaxation, perturbation theory with a field and Allen–Feldman sums in our DFT code (99 atoms): 513 s on 16 vCPUs (AMD EPYC)."]}